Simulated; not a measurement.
{"formula": "SrBiRhO6", "space_group": "P-31c", "property": "electric field gradients and quadrupole couplings", "method": {"name": "r²SCAN", "program": "dft", "known_error": "In our tests on 74 crystals, none a known magnet or with a U, 83 quadrupole couplings lay typically 10% from the measured ones, but small ones can be far off, and in four salts with nearly degenerate d orbitals Fe's Mössbauer splittings were mostly 1.6 to 3 times too large."}, "notes": ["The gradients are for atoms at rest. Vzz is the tensor's principal value of largest size. A coupling is the size of eQVzz/h, for the isotope's tabulated quadrupole moment Q (Stone, IAEA, INDC(NDS)-0833, 2021, and for Bi arXiv:2503.19488). The gradients are calculated with harder PAW data than usual, which can change the gradients at elements other than Bi by about a tenth.", "Spin–orbit coupling is left out, which can move the gradients at and beside Bi. In our tests it moved some heavy elements' by next to nothing, and Bi's in Bi₂Se₃ by over half.", "The remaining notes are on the crystal's structure and ground state.", "Without a U, r²SCAN can turn an insulating oxide or halide with moments into a metal.", "The magnetic orders were compared without spin–orbit coupling, which is strong on Rh, and can change which is lowest.", "r²SCAN can give a metal moments that are too large, or that the real one lacks, and can choose the wrong order."], "caution": "Some of these results are doubtful; see the notes after them.", "structure": {"cell": {"a": 5.396, "c": 10.642}, "sites": [["Sr", "2b", 0, 0, 0], ["Bi", "2c", "1/3", "2/3", 0.25], ["Rh", "2d", "2/3", "1/3", 0.25], ["O", "12i", 0.0254, 0.3832, 0.6458]], "relaxed_in": "r²SCAN", "starting_structure": "a calculated one from the Alexandria database"}, "values": {"sites": {"Sr": {"Vzz_1e21_V_per_m2": -3.58, "asymmetry": 0.13, "isotope": "87Sr", "quadrupole_coupling_size_MHz": 26.4, "highest_NQR_line_MHz": 4.39}, "Bi": {"Vzz_1e21_V_per_m2": 17.6, "asymmetry": 0.18, "Vzz_axis": "at 61° to its shortest bond (to O)", "isotope": "209Bi", "quadrupole_coupling_size_MHz": 179, "highest_NQR_line_MHz": 29.8}, "Rh": {"Vzz_1e21_V_per_m2": -4.48, "asymmetry": 0.08}, "O": {"Vzz_1e21_V_per_m2": -8.25, "asymmetry": 0.84, "isotope": "17O", "quadrupole_coupling_size_MHz": 5.11, "highest_NQR_line_MHz": 1.39}}}, "ground_state": {"method": "r²SCAN", "program": "dft", "energy_above_hull_meV_per_atom": 79, "magnetic_order": "antiferromagnetic", "kind_of_order_is_decided_in_this_method": false}, "notes_on_the_results": {"notes": ["By Löwdin's projections, Bi's p orbital along the axis of Vzz holds 0.52 electrons, and the two across it 0.56 each on average. These counts move charge from anions to cations, so they compare only between sites with like neighbours, and to about 0.03 electron. In our tests an imbalance of under 0.2 electron followed the gradient poorly.", "At Sr, Rh and O, a coarser mesh of k-points may change the gradient by up to a quarter, or by 0.04 × 10²¹ V/m² where it is small.", "The gradients are those of the magnetic state, whose order, uneven filling of the orbitals or slight distortion can give a site a gradient or an asymmetry that the structure's symmetry forbids. Where it makes a site's atoms differ, the largest is given. Vzz runs from −8.25 to −7.44 at O. An NQR line leaves out the hyperfine field of that order, which would split it.", "Where the asymmetry is near 1, Vzz's sign and axis say little.", "The remaining notes are on the crystal's structure and ground state.", "The magnetic order is undecided, since the lowest states are too close to rank with confidence.", "A distortion to a lower symmetry strains the crystal by up to 0.2%, which is averaged out in the structure that is given."]}, "run_times": {"this_property": ["r²SCAN single point with electric field gradients, 2 runs (18 atoms, spin-polarised, 800 eV cutoff): 3.4 min (384 k-points) and 5.6 min (720 k-points) on 16 vCPUs (AMD EPYC).", "r²SCAN single point (18 atoms, 384 k-points, spin-polarised): 2.0 min on 16 vCPUs (AMD EPYC).", "Together these used 2.9 vCPU-hours."]}}